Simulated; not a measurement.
{"formula": "Rb2Sn2SbP", "space_group": "P3m1", "property": "refractive index and optical absorption", "method": {"name": "r²SCAN+rVV10 by independent particles, moved to HSE06's gap, without excitons, local fields, phonons or spin–orbit coupling", "program": "dft", "known_error": "In our test on PbTe, whose gap spin–orbit coupling nearly closes, this method falsely made it a solar cell of 28% efficiency."}, "notes": ["If p, d or f levels of Sb form a band edge, spin–orbit coupling mixes them, which can brighten a weak or forbidden transition, though not one that parity forbids, and can shrink the spread between polarisations.", "The remaining notes are on the crystal's structure and ground state.", "The ground state's two gaps alone don't show whether spin–orbit coupling has inverted the bands.", "With spin–orbit coupling a gap in r²SCAN+rVV10 is usually too narrow, unless the bands are inverted, so it needn't be nearer the real one than the gap without."], "caution": "Some of these results are doubtful; see the notes after them.", "structure": {"cell": {"a": 4.232, "c": 13.354}, "sites": [["Rb", "1a", 0, 0, 0], ["Rb", "1b", "1/3", "2/3", 0.4761], ["Sn", "1c", "2/3", "1/3", 0.2628], ["Sn", "1c", "2/3", "1/3", 0.7849], ["Sb", "1a", 0, 0, 0.6749], ["P", "1b", "1/3", "2/3", 0.1743]], "relaxed_in": "r²SCAN+rVV10", "starting_structure": "a calculated one from the Open Quantum Materials Database"}, "values": {"refractive_index_at_long_wavelengths": 3.13, "electronic_permittivity": 9.8, "refractive_index_at_589_nm": 3.88, "refractive_index_at_589_nm_by_polarisation": {"across c": 4.27, "along c": 2.96}, "birefringence_at_long_wavelengths": 0.345, "birefringence_at_589_nm": 1.31, "abbe_number": null, "onset_of_direct_absorption_at_1_per_μm_eV": 0.74, "onset_above_band_gap_eV": 0.12, "onset_of_direct_absorption_at_10_per_μm_eV": 2.05, "direct_absorption_at_589_nm_per_μm": 12, "efficiency_of_an_ideal_solar_cell_0.5_μm_thick_by_direct_absorption_percent": 17.3}, "ground_state": {"method": "r²SCAN+rVV10", "program": "dft", "energy_above_hull_meV_per_atom": 31, "magnetic_order": "none"}, "notes_on_the_results": {"notes": ["Spin–orbit coupling takes much of HSE06's gap, so this spectrum, which lacks it, may be far from the real one.", "Every transition is moved up by 0.14 eV, which makes the least direct gap 0.62 eV, as in HSE06. That is also its band gap.", "The transition across r²SCAN+rVV10's least direct gap, at Γ, is weak: its Kane energy 2|p|²/m is 0.29 eV, as a mean over polarisations (0.44 across c and 0.00 along c). That is summed over the 2 transitions within about 0.03 eV of the lowest. The first transition at that point whose mean Kane energy is 1 eV or more lies 1.32 eV higher.", "Some polarisation reaches 1 per μm at 0.72 eV, and at 0.84 eV all of them do, a spread of 0.12 eV. By axis, it is first reached at 0.84 eV across c and 0.72 eV along c.", "Up to 8 eV, the mean ε₂, smoothed by 0.1 eV, has peaks of 1.2 at 0.9 eV and 15 at 3.4 eV.", "Light of 589 nm lies above the direct gap, so the index there is the real part of a complex one, which we haven't tested and which can change fast with the wavelength. The mean index rises by 0.2563 from 656 to 486 nm, for an Abbe number of 11.2, which doesn't count, since the crystal absorbs at or near those wavelengths.", "Sunlight (AM1.5G) offers 61.6 mA/cm² above the band gap of 0.62 eV, of which a film 500 nm thick on a mirror, with no reflection at its front, absorbs 54.5. With only the radiative loss of a perfect absorber with that gap, a film's efficiency would be 17.3%.", "Spin–orbit coupling, which is left out, narrows the least direct gap by 0.26 eV, and may move the onsets by as much. A solar cell's efficiency could be far from this one.", "The onsets share the error of HSE06's gap. In our tests on 27 semiconductors to which it gave under 1 eV, HSE06 missed the measured gap by 0.2 eV on average.", "The remaining notes are on the crystal's structure and ground state.", "In r²SCAN+rVV10, a gap as narrow as this crystal's is often half the real one, or less."]}, "run_times": {"this_property": ["HSE06 single point with band energies (6 atoms, 98 k-points, bands at 3 k-points): 39 s on 16 vCPUs (Intel Xeon).", "r²SCAN+rVV10 single point with independent-particle optics (6 atoms, 225 k-points, 69 bands, k·p interpolation between the k-points): 38 s on 4 vCPUs (Intel Xeon).", "r²SCAN+rVV10 single point with independent-particle optics (6 atoms, 225 k-points, 1 k-point for the optics, 9 empty bands): 50 s on 4 vCPUs (Intel Xeon).", "Together these used 16 vCPU-minutes."]}}